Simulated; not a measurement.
{"material": "amorphous SiO₂/largely crystalline HfO₂ with an oxide layer of 75% Nb and 25% Sr", "family": "dipole layers between amorphous silica and largely crystalline hafnia", "design": {"dopant": "Sr", "codopant": "Nb", "share": 75}, "added_cations_1e14_per_cm2": {"Nb": 5.44, "Sr": 1.81}, "method": "Learned potentials made this structure. NEP89 quenched the two films, and PET-MAD relaxed them, and then, with every mass set to 25 u, melted the middle of the stack at 5000 K, held it at 3200 K for 4.5 ps, cooled it to 1400 K in 9 ps and then to 100 K, and relaxed it. r²SCAN at 500 eV (PAW, Γ point, dipole correction) then relaxed it for up to 12 steps, towards 0.12 eV/Å. Atoms tagged 0 stayed where the potentials put them, and those tagged 2 moved as one body. The undoped stacks' and crystalline oxides' values were calculated beforehand in the DFT code, with the same PAW files. A threshold shift is the vacuum step of a blank, which is the same stack with a layer of HfO₂, less this stack's.", "check_against_measurements": "This method missed its check: for six elements, differences between mean shifts were 0.32 V off, where 0.25 was allowed and predicting no change gives 0.44. That supports a large change's direction, and not its size. The other quantities are unchecked. No measured shift was compared for Nb. Measured with Sr alone, in other stacks: the most negative of five caps of unknown dose (Kirsch et al., Applied Physics Letters, 2008), whose shifts were 0.25 to 0.6 V in size (Sivasubramani et al., VLSI Symposium 2007).", "limits": "There is no silicon channel, gate metal or fixed charge, and the layer was put at the interface by hand. The potentials have no explicit long-range electrostatics. PET-MAD's energies favour large dipoles more than r²SCAN's do, so it probably exaggerates differences between layers. The slab's free faces can set its gap. The melt's height is fixed by an assumed volume for each oxide, which the added thickness mostly repeats.", "note": "This is one small glass. Its step scatters from glass to glass by 0.6 to 1.2 V, depending on the layer, so only the mean of many is a prediction. A state's shares are as the DFT code divides it among the atoms, and another division would give other shares.", "zero_of_the_shifts": "The blank only adds HfO₂ to HfO₂, which should shift nothing, yet its vacuum step lies 0.26 ± 0.05 V from that of the stack with no layer, for an unknown cause. So the zero of these shifts is unsure by about that much, and those from the blank were mostly more negative than the measured ones.", "threshold_shift_of_all_cells_V": {"mean": -0.516, "standard_error": 0.071, "cells": 128, "mean_from_the_stack_with_no_layer": -0.252}, "r2SCAN": {"vacuum_step_hafnia_less_silica_eV": 0.511, "slab_gap_eV": 3.328, "highest_filled_state_shares": {"Si": 0.0, "O": 0.94, "Hf": 0.04, "Nb": 0.02, "Sr": 0.0}, "lowest_empty_state_shares": {"Si": 0.01, "O": 0.32, "Hf": 0.02, "Nb": 0.65, "Sr": 0.0}, "threshold_shift_V": -1.93, "largest_force_left_eV_per_angstrom": 0.107, "dopants": {"Nb": {"effective_coordination_number": 4.62, "oxygen_bond_angstrom": 1.92, "share_of_its_oxygens_on_Si": 0.2, "share_of_its_oxygens_on_Hf": 0.52}, "Sr": {"effective_coordination_number": 5.28, "oxygen_bond_angstrom": 2.503, "share_of_its_oxygens_on_Si": 0.7, "share_of_its_oxygens_on_Hf": 0.1}}, "Si_O_Si_bridges": 44, "oxygens_on_one_Si": 8, "O_O_bonds": 0}, "structure_from_the_learned_potentials": {"cell_angstrom": [10.5, 10.5, 30.0], "elements": "Si O O Si Si Si Si O O Si Si O Si O O O O O O Si O O Si O O O O Si O Si O Si O O O O O O Si O O O Si O Si O Si Si O Si O Si Si O O Si O O O O O O O Si O Si O O O O O O O O O Hf Hf Hf O O O Hf O Hf O Hf O Hf Hf Hf O O O Hf O O Hf Hf O O Hf Hf O O O Hf O O Hf O O Hf O O O O O Hf Hf O O Hf O O Hf O O Hf Hf O O O O O O O O O O O Hf O O O O O Nb O O Nb O Nb O Sr O Nb O Nb O O Nb O O O O O O O Sr", "tags": "0001100000110101011101100110010111110111010011111000110111100100101010101212122222122221221121121121212111221112112121221122122221112112112111221111111111111111111111111", "positions_angstrom": [[0.76, 0.581, 6.112], [4.452, 4.374, 8.277], [8.65, 3.185, 7.001], [4.072, 3.458, 13.672], [9.764, 4.026, 10.802], [4.683, 7.5, 6.811], [5.706, 1.906, 6.204], [0.191, 9.733, 6.818], [2.17, 0.05, 5.459], [8.631, 1.666, 6.411], [6.222, 7.228, 10.779], [4.583, 7.271, 10.561], [9.533, 9.768, 7.961], [2.486, 6.938, 18.524], [4.379, 6.017, 6.198], [2.493, 3.738, 13.319], [1.183, 1.844, 7.037], [0.523, 9.985, 11.78], [9.033, 2.611, 11.158], [7.72, 2.161, 12.075], [5.341, 3.475, 5.939], [5.717, 10.084, 9.402], [6.47, 4.973, 12.985], [3.704, 10.429, 7.714], [3.813, 7.754, 8.167], [2.386, 1.203, 12.129], [0.823, 3.59, 11.142], [9.352, 4.511, 7.604], [2.787, 3.875, 6.301], [2.068, 4.363, 11.907], [4.206, 8.718, 5.82], [7.09, 5.976, 15.847], [10.356, 9.69, 9.373], [7.248, 5.296, 14.356], [8.055, 1.461, 13.489], [7.029, 0.984, 11.175], [7.197, 1.58, 5.661], [6.786, 8.688, 11.223], [3.193, 4.463, 9.332], [6.595, 6.162, 11.905], [8.646, 0.603, 7.654], [3.355, 4.135, 10.902], [1.56, 3.396, 7.248], [2.054, 3.38, 8.793], [3.247, 7.398, 9.626], [4.305, 5.054, 17.348], [0.025, 6.425, 12.354], [3.906, 1.18, 11.757], [2.078, 8.417, 10.133], [7.62, 7.162, 7.96], [9.89, 1.242, 5.418], [4.726, 0.668, 8.744], [6.135, 10.134, 10.988], [4.657, 2.274, 12.708], [8.622, 8.436, 7.957], [0.558, 8.862, 10.688], [7.041, 6.803, 9.428], [3.939, 1.392, 10.01], [4.898, 4.793, 13.313], [9.582, 4.357, 9.2], [0.354, 4.46, 6.969], [10.422, 6.832, 13.905], [4.675, 0.869, 5.484], [4.265, 4.461, 6.653], [7.052, 9.08, 13.993], [3.661, 10.243, 6.089], [2.546, 5.942, 9.341], [8.454, 5.859, 7.375], [10.274, 7.542, 11.191], [5.608, 1.663, 7.821], [7.004, 3.592, 12.291], [6.298, 7.531, 7.073], [4.912, 8.499, 20.93], [6.582, 1.573, 24.579], [10.43, 6.872, 19.094], [5.143, 1.572, 23.054], [1.261, 1.553, 18.424], [10.399, 5.067, 23.049], [6.256, 10.321, 22.767], [9.026, 5.066, 24.518], [3.73, 6.827, 22.574], [10.394, 1.571, 23.051], [7.261, 3.712, 19.668], [5.141, 8.573, 23.059], [3.728, 10.325, 22.571], [7.729, 10.32, 24.152], [8.988, 3.312, 22.566], [3.586, 6.85, 20.39], [7.732, 6.82, 24.152], [7.732, 3.317, 24.15], [5.448, 10.329, 19.262], [7.432, 6.572, 19.386], [3.77, 8.577, 24.531], [0.894, 5.063, 18.991], [8.115, 9.355, 18.54], [8.982, 6.822, 22.567], [6.331, 1.735, 19.341], [8.882, 10.397, 20.415], [1.33, 8.572, 24.579], [4.867, 5.151, 20.836], [2.479, 6.822, 24.156], [6.077, 5.126, 18.799], [6.265, 3.32, 22.758], [10.161, 1.46, 20.992], [2.513, 10.226, 18.551], [3.482, 3.37, 20.471], [1.015, 3.319, 22.759], [6.587, 5.068, 24.579], [9.002, 3.03, 20.406], [2.606, 10.148, 15.125], [7.67, 8.662, 20.923], [2.481, 3.32, 24.153], [7.003, 4.898, 17.052], [5.708, 6.845, 15.944], [1.008, 6.822, 22.766], [2.279, 5.125, 20.513], [1.006, 10.323, 22.765], [9.005, 6.99, 20.508], [2.477, 10.323, 24.155], [9.022, 8.572, 24.522], [10.46, 10.363, 18.894], [3.65, 10.368, 20.35], [3.772, 1.572, 24.528], [3.737, 3.318, 22.57], [6.407, 8.503, 19.417], [6.257, 6.823, 22.768], [1.335, 5.069, 24.579], [10.393, 8.572, 23.051], [5.148, 5.069, 23.055], [8.402, 1.439, 18.817], [2.426, 1.615, 20.27], [2.435, 8.611, 20.561], [8.978, 10.322, 22.565], [5.286, 0.329, 15.069], [0.001, 3.244, 19.015], [6.582, 8.571, 24.582], [4.853, 1.673, 20.914], [10.435, 1.361, 16.862], [1.329, 1.575, 24.58], [2.416, 3.516, 18.474], [1.093, 8.619, 19.033], [4.911, 3.335, 18.989], [3.775, 5.071, 24.524], [9.022, 1.566, 24.524], [2.544, 6.837, 15.733], [1.553, 5.871, 12.093], [3.91, 6.946, 16.844], [9.873, 5.034, 20.793], [9.488, 5.23, 11.842], [3.897, 3.105, 17.146], [2.568, 1.702, 16.801], [7.24, 0.117, 14.729], [10.235, 8.665, 20.843], [0.662, 0.384, 14.04], [4.989, 1.61, 17.398], [3.886, 0.051, 16.282], [9.105, 10.075, 15.394], [10.449, 6.86, 15.939], [8.544, 6.773, 16.054], [7.32, 0.728, 16.658], [9.014, 0.164, 17.233], [7.498, 1.383, 20.966], [4.292, 8.858, 16.997], [4.172, 3.199, 15.246], [4.796, 10.32, 11.88], [0.389, 8.35, 16.91], [0.453, 5.41, 16.922], [5.029, 7.0, 18.86], [1.156, 1.297, 10.186]]}, "structure_after_r2SCAN": {"cell_angstrom": [10.5, 10.5, 30.0], "elements": "Si O O Si Si Si Si O O Si Si O Si O O O O O O Si O O Si O O O O Si O Si O Si O O O O O O Si O O O Si O Si O Si Si O Si O Si Si O O Si O O O O O O O Si O Si O O O O O O O O O Hf Hf Hf O O O Hf O Hf O Hf O Hf Hf Hf O O O Hf O O Hf Hf O O Hf Hf O O O Hf O O Hf O O Hf O O O O O Hf Hf O O Hf O O Hf O O Hf Hf O O O O O O O O O O O Hf O O O O O Nb O O Nb O Nb O Sr O Nb O Nb O O Nb O O O O O O O Sr", "tags": "0001100000110101011101100110010111110111010011111000110111100100101010101212122222122221221121121121212111221112112121221122122221112112112111221111111111111111111111111", "positions_angstrom": [[0.76, 0.581, 6.112], [4.452, 4.374, 8.277], [8.65, 3.185, 7.001], [4.265, 3.403, 13.518], [9.853, 3.976, 10.777], [4.683, 7.5, 6.811], [5.706, 1.906, 6.204], [0.191, 9.733, 6.818], [2.17, 0.05, 5.459], [8.631, 1.666, 6.411], [6.252, 7.197, 10.74], [4.608, 7.24, 10.554], [9.533, 9.768, 7.961], [2.824, 6.664, 18.21], [4.379, 6.017, 6.198], [2.673, 3.74, 13.273], [1.183, 1.844, 7.037], [0.556, 9.95, 11.766], [9.199, 2.51, 11.085], [7.823, 2.08, 11.933], [5.341, 3.475, 5.939], [5.723, 10.054, 9.327], [6.666, 4.886, 12.83], [3.704, 10.429, 7.714], [3.813, 7.754, 8.167], [2.492, 1.129, 12.168], [0.922, 3.571, 11.142], [9.352, 4.511, 7.604], [2.787, 3.875, 6.301], [2.175, 4.354, 11.884], [4.206, 8.718, 5.82], [7.428, 5.745, 15.62], [10.37, 9.692, 9.358], [7.598, 5.106, 14.114], [8.067, 1.394, 13.356], [7.143, 0.928, 10.991], [7.197, 1.58, 5.661], [6.866, 8.653, 11.095], [3.194, 4.471, 9.312], [6.699, 6.139, 11.83], [8.646, 0.603, 7.654], [3.44, 4.141, 10.858], [1.56, 3.396, 7.248], [2.054, 3.38, 8.793], [3.268, 7.387, 9.628], [4.646, 4.782, 17.044], [0.117, 6.391, 12.247], [3.986, 1.116, 11.702], [2.12, 8.43, 10.117], [7.62, 7.162, 7.96], [9.89, 1.242, 5.418], [4.726, 0.668, 8.744], [6.218, 10.096, 10.887], [4.798, 2.278, 12.473], [8.622, 8.436, 7.957], [0.59, 8.848, 10.659], [7.027, 6.737, 9.384], [3.927, 1.36, 9.988], [5.11, 4.738, 13.237], [9.582, 4.357, 9.2], [0.354, 4.46, 6.969], [10.576, 6.808, 13.782], [4.675, 0.869, 5.484], [4.265, 4.461, 6.653], [7.218, 8.907, 13.76], [3.661, 10.243, 6.089], [2.544, 5.946, 9.316], [8.454, 5.859, 7.375], [10.326, 7.495, 11.088], [5.608, 1.663, 7.821], [7.132, 3.542, 12.025], [6.298, 7.531, 7.073], [5.304, 8.228, 20.584], [6.987, 1.314, 24.219], [10.77, 6.641, 18.718], [5.549, 1.313, 22.693], [1.544, 1.322, 18.122], [10.805, 4.808, 22.689], [6.662, 10.062, 22.406], [9.432, 4.807, 24.157], [4.136, 6.568, 22.214], [10.799, 1.312, 22.69], [7.628, 3.411, 19.284], [5.547, 8.314, 22.699], [4.134, 10.066, 22.211], [8.135, 10.061, 23.791], [9.394, 3.053, 22.206], [3.957, 6.59, 20.065], [8.137, 6.561, 23.792], [8.138, 3.058, 23.789], [5.855, 10.035, 18.926], [7.784, 6.28, 19.083], [4.176, 8.318, 24.171], [1.236, 4.824, 18.681], [8.548, 8.998, 18.242], [9.388, 6.563, 22.207], [6.696, 1.456, 18.961], [9.263, 10.128, 20.089], [1.735, 8.313, 24.218], [5.248, 4.884, 20.488], [2.885, 6.563, 23.796], [6.424, 4.852, 18.488], [6.67, 3.061, 22.398], [10.558, 1.213, 20.614], [2.912, 9.977, 18.15], [3.843, 3.115, 20.15], [1.421, 3.06, 22.398], [6.993, 4.809, 24.219], [9.356, 2.768, 20.063], [2.802, 9.805, 14.98], [8.045, 8.395, 20.596], [2.886, 3.061, 23.792], [7.355, 4.593, 16.746], [6.055, 6.6, 15.702], [1.414, 6.563, 22.405], [2.647, 4.88, 20.199], [1.412, 10.064, 22.405], [9.37, 6.747, 20.155], [2.882, 10.064, 23.795], [9.428, 8.313, 24.162], [10.846, 10.112, 18.573], [4.052, 10.115, 19.992], [4.178, 1.313, 24.168], [4.143, 3.059, 22.21], [6.775, 8.207, 19.09], [6.662, 6.564, 22.408], [1.741, 4.81, 24.218], [10.799, 8.314, 22.691], [5.554, 4.81, 22.695], [8.79, 1.144, 18.466], [2.811, 1.343, 19.906], [2.834, 8.378, 20.202], [9.384, 10.064, 22.204], [5.445, 0.119, 14.856], [0.326, 2.999, 18.633], [6.988, 8.312, 24.222], [5.243, 1.404, 20.546], [10.755, 1.04, 16.515], [1.735, 1.316, 24.22], [2.746, 3.292, 18.196], [1.458, 8.373, 18.707], [5.264, 3.082, 18.67], [4.181, 4.812, 24.164], [9.428, 1.308, 24.164], [2.85, 6.594, 15.441], [1.653, 5.86, 12.001], [4.221, 6.672, 16.549], [10.257, 4.784, 20.416], [9.576, 5.184, 11.802], [4.19, 2.853, 16.896], [2.809, 1.497, 16.486], [7.372, -0.078, 14.545], [10.633, 8.405, 20.494], [0.895, 0.316, 14.081], [5.203, 1.309, 17.177], [4.074, -0.25, 16.119], [9.295, 9.89, 15.088], [10.733, 6.672, 15.756], [8.84, 6.571, 15.898], [7.534, 0.36, 16.503], [9.32, -0.143, 16.95], [7.886, 1.123, 20.597], [4.625, 8.556, 16.739], [4.487, 2.944, 15.014], [4.899, 10.277, 11.805], [0.685, 8.214, 16.628], [0.79, 5.16, 16.606], [5.377, 6.723, 18.538], [1.173, 1.268, 10.268]]}, "run_times": ["melt and quench of 2 cells with the learned potential PET-MAD, 64 runs (169 atoms): 2,205 to 4,944 s each on 4 vCPUs (AMD EPYC, Intel Xeon).", "r²SCAN relaxation, 128 runs (169 atoms): 111 to 1,099 s each on 16 vCPUs (AMD EPYC, Intel Xeon).", "HSE06 single point, 4 runs (169 atoms): 455 to 618 s each on 16 vCPUs (AMD EPYC)."]}